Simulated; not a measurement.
{"material": "amorphous Al₂O₃ on AlGaAs₂", "family": "amorphous insulators on silicon, germanium and other cubic channels", "design": {"channel": "AlGaAs2", "host": "Al", "guest": null, "share": 0.3, "nitrogen": 0}, "what": "one periodic stack of amorphous Al₂O₃ and AlGaAs₂(001), with two interfaces", "formula": "Al86Ga24As40O105", "method": "A stack is periodic, with two abrupt interfaces on AlGaAs₂(001), and has no native oxide, interlayer, hydrogen or fixed charge. Both of the channel's faces end in Al and Ga. The insulator has just enough extra anions to take the electrons of the faces' cut bonds. The channel is an unstrained, ordered cell of eight atoms, and not a random alloy. The insulator was melted and quenched between the faces by the learned potential PET-MAD, with every mass set to 25 u, under restraints that keep the channel whole, its back bonds free of anions, the anions apart and the film unpolarised. Then r²SCAN relaxed it for up to about eight steps at one k-point, with the channel's inner planes held, and lined up the two sides by the potentials at their atoms. The insulator's edges are medians over 6 cells of the glass alone, which PET-MAD quenched and r²SCAN relaxed. They are from PBE0 with 1/ε∞ of exact exchange, in one snapshot of PET-MAD's zero-point and 300 K vibrations. The channel's edges are HSE06's at r²SCAN's lattice, with the valence edge raised as spin–orbit coupling raises r²SCAN's. The code is our DFT code, but for the channel's lattice and spin–orbit shift and the glass's ε∞, which are VASP's.", "check_against_measurements": {"summary": "This method failed its check, against internal photoemission from one group on 12 channels and photoemission from seven groups on silicon. Between channels, a change in the insulator's conduction edge over the channel's valence edge was 0.68 eV off (root mean square), where 0.5 was allowed and predicting no change gives 0.70. A change of insulator was 0.69 eV off for electrons, against 0.64, and 0.87 for holes, against 0.92. Without silica, both were about twice as far off as predicting no change. Against internal photoemission, the conduction edges of insulators other than silica lay 0.5 eV too low on silicon, on average, and 0.5 eV too high on germanium. Barriers for holes were 0.7 eV too high on average, and Al₂O₃'s and HfO₂'s on silicon 0.9 to 2.3 eV too high. Nine of the alloy channels weren't compared, SiGe among them. The channel's gap, which the barrier for electrons subtracts, is unchecked, as are the density, the permittivity and the bonds.", "properties": {}}, "caveats": ["The potential feels no long-range field, and it sets where the ions near the interface end up, and so the interface's dipole. Melting eight pairs again in r²SCAN moved their mean barriers by up to 0.7 eV, and the standard errors leave that out.", "A stack has a gap if r²SCAN gives it over 0.3 eV at its one k-point. The others are averaged in, and the mean is unsound if they are the majority.", "By our own rule, a cell is partly crystallised if its cations' strongest Bragg peak is over half a perfect crystal's. Glassy ones have 0.15 to 0.4 of it, and some lie between.", "The hybrid's gaps of these glasses can miss those of real films by about 2 eV either way. Silica's is 9.9 eV against a measured 8.9 (Afanas'ev and Stesmans, 2000)."], "this_stack": {"electron_barrier_ev": 1.158, "hole_barrier_ev": 4.356, "r2scan_gap_at_one_k_point_ev": 1.994}, "mean_of_all_stacks": {"electron_barrier_ev": 1.497, "hole_barrier_ev": 4.017, "percent_with_a_gap": 100.0}, "partly_crystallised": false, "strongest_bragg_peak_of_the_cations": 0.262, "mean_atom_of_the_channel_faces": {"bonds_to_insulator_anions": 2.125, "bonds_to_insulator_cations": 0.562, "bonds_along_the_face": 0.0, "share_with_under_four_bonds": 0.0}, "largest_force_left_ev_angstrom": 0.072, "quench_ps": 13.8, "structure_from_learned_potential": {"lattice_angstrom": [[11.347, 0.0, 0.0], [0.0, 11.347, 0.0], [0.0, 0.0, 32.523]], "sites_fractional": [["Al", 0.0183, 0.0272, 0.4351], ["Ga", 0.2271, 0.2455, 0.4271], ["Al", 0.9684, 0.498, 0.438], ["Ga", 0.2657, 0.7564, 0.4248], ["Al", 0.4616, 0.9925, 0.4513], ["Ga", 0.7777, 0.2652, 0.4387], ["Al", 0.5296, 0.5325, 0.4567], ["Ga", 0.7285, 0.756, 0.4363], ["As", 0.113, 0.3917, 0.3921], ["As", 0.3808, 0.1276, 0.3942], ["As", 0.1221, 0.8811, 0.3903], ["As", 0.3904, 0.6127, 0.3936], ["As", 0.6214, 0.3805, 0.4019], ["As", 0.8796, 0.1309, 0.391], ["As", 0.6055, 0.8869, 0.395], ["As", 0.8707, 0.6383, 0.3934], ["Al", 0.0017, 0.2546, 0.3477], ["Ga", 0.2553, 0.0042, 0.3491], ["Al", 0.0007, 0.7518, 0.3486], ["Ga", 0.2548, 0.5043, 0.3492], ["Al", 0.5063, 0.2552, 0.3521], ["Ga", 0.7453, 0.9978, 0.3509], ["Al", 0.5003, 0.7512, 0.3496], ["Ga", 0.7461, 0.5006, 0.3525], ["As", 0.1246, 0.125, 0.3053], ["As", 0.3754, 0.375, 0.3053], ["As", 0.1246, 0.625, 0.3053], ["As", 0.3754, 0.875, 0.3053], ["As", 0.6246, 0.125, 0.3053], ["As", 0.8754, 0.375, 0.3053], ["As", 0.6246, 0.625, 0.3053], ["As", 0.8754, 0.875, 0.3053], ["Al", 0.0, 0.0, 0.2617], ["Ga", 0.25, 0.25, 0.2617], ["Al", 0.0, 0.5, 0.2617], ["Ga", 0.25, 0.75, 0.2617], ["Al", 0.5, 0.0, 0.2617], ["Ga", 0.75, 0.25, 0.2617], ["Al", 0.5, 0.5, 0.2617], ["Ga", 0.75, 0.75, 0.2617], ["As", 0.1246, 0.375, 0.2181], ["As", 0.3754, 0.125, 0.2181], ["As", 0.1246, 0.875, 0.2181], ["As", 0.3754, 0.625, 0.2181], ["As", 0.6246, 0.375, 0.2181], ["As", 0.8754, 0.125, 0.2181], ["As", 0.6246, 0.875, 0.2181], ["As", 0.8754, 0.625, 0.2181], ["Al", 0.0, 0.25, 0.1744], ["Ga", 0.25, 0.0, 0.1744], ["Al", 0.0, 0.75, 0.1744], ["Ga", 0.25, 0.5, 0.1744], ["Al", 0.5, 0.25, 0.1744], ["Ga", 0.75, 0.0, 0.1744], ["Al", 0.5, 0.75, 0.1744], ["Ga", 0.75, 0.5, 0.1744], ["As", 0.1246, 0.125, 0.1308], ["As", 0.3754, 0.375, 0.1308], ["As", 0.1246, 0.625, 0.1308], ["As", 0.3754, 0.875, 0.1308], ["As", 0.6246, 0.125, 0.1308], ["As", 0.8754, 0.375, 0.1308], ["As", 0.6246, 0.625, 0.1308], ["As", 0.8754, 0.875, 0.1308], ["Al", 0.0011, 0.9984, 0.0879], ["Ga", 0.2549, 0.2499, 0.0872], ["Al", 0.993, 0.5087, 0.0875], ["Ga", 0.2496, 0.7564, 0.0877], ["Al", 0.4994, 0.9974, 0.086], ["Ga", 0.7471, 0.2564, 0.0887], ["Al", 0.4991, 0.4993, 0.0882], ["Ga", 0.7521, 0.7538, 0.0849], ["As", 0.1269, 0.3866, 0.0472], ["As", 0.3792, 0.1255, 0.0426], ["As", 0.1283, 0.8819, 0.0435], ["As", 0.3842, 0.6348, 0.0464], ["As", 0.6214, 0.3755, 0.0438], ["As", 0.8819, 0.1373, 0.0476], ["As", 0.6216, 0.8738, 0.0391], ["As", 0.8877, 0.6404, 0.0394], ["Al", 0.0221, 0.2492, 0.0049], ["Ga", 0.2342, 0.0242, 0.9984], ["Al", 0.0384, 0.7555, 0.9915], ["Ga", 0.2362, 0.5325, 0.0082], ["Al", 0.5187, 0.2316, 0.9981], ["Ga", 0.739, 0.0295, 0.0078], ["Al", 0.5126, 0.725, 0.9932], ["Ga", 0.7367, 0.5212, 0.007], ["Al", 0.5558, 0.1349, 0.6751], ["Al", 0.0337, 0.9212, 0.5185], ["O", 0.1203, 0.2948, 0.7455], ["Al", 0.9366, 0.9702, 0.9305], ["O", 0.1268, 0.8996, 0.6864], ["O", 0.4521, 0.888, 0.7982], ["Al", 0.7239, 0.1963, 0.5367], ["Al", 0.4334, 0.8777, 0.5856], ["O", 0.4261, 0.9199, 0.8829], ["Al", 0.0809, 0.1359, 0.5808], ["O", 0.6225, 0.6223, 0.9786], ["O", 0.6855, 0.622, 0.6121], ["O", 0.4332, 0.6072, 0.58], ["O", 0.6683, 0.0338, 0.6658], ["O", 0.5818, 0.6782, 0.8137], ["O", 0.3896, 0.8128, 0.539], ["O", 0.516, 0.8575, 0.6938], ["O", 0.7572, 0.8482, 0.4802], ["Al", 0.4138, 0.974, 0.7036], ["Al", 0.4681, 0.677, 0.5317], ["Al", 0.1378, 0.9156, 0.7397], ["Al", 0.3411, 0.3618, 0.9312], ["Al", 0.6619, 0.928, 0.709], ["Al", 0.956, 0.5622, 0.8467], ["Al", 0.2014, 0.8051, 0.65], ["Al", 0.5389, 0.5619, 0.6171], ["Al", 0.5009, 0.3725, 0.5459], ["O", 0.0566, 0.6939, 0.8378], ["Al", 0.8673, 0.2877, 0.5932], ["Al", 0.4428, 0.7198, 0.694], ["O", 0.1629, 0.0666, 0.6224], ["O", 0.4788, 0.5881, 0.6673], ["O", 0.1235, 0.0633, 0.7576], ["O", 0.1316, 0.1558, 0.9821], ["Al", 0.0442, 0.9851, 0.6491], ["O", 0.1934, 0.1784, 0.5472], ["O", 0.8194, 0.621, 0.8287], ["O", 0.0094, 0.555, 0.4865], ["Al", 0.931, 0.4202, 0.5152], ["Al", 0.4851, 0.0877, 0.5286], ["O", 0.1343, 0.1179, 0.4521], ["O", 0.8448, 0.3004, 0.5396], ["Al", 0.7354, 0.9773, 0.8608], ["O", 0.2877, 0.0707, 0.8278], ["O", 0.8798, 0.3862, 0.4626], ["O", 0.5187, 0.0691, 0.7278], ["Al", 0.1493, 0.0789, 0.8109], ["Al", 0.8494, 0.9815, 0.5806], ["O", 0.9434, 0.6179, 0.6071], ["Al", 0.8784, 0.3862, 0.9245], ["Al", 0.0333, 0.1698, 0.732], ["O", 0.3063, 0.9085, 0.7323], ["Al", 0.7345, 0.9951, 0.4905], ["O", 0.3269, 0.6742, 0.8154], ["Al", 0.6599, 0.3233, 0.624], ["O", 0.6251, 0.6897, 0.5385], ["Al", 0.2947, 0.5232, 0.5801], ["O", 0.9498, 0.975, 0.4788], ["O", 0.073, 0.8333, 0.6197], ["O", 0.4901, 0.4659, 0.8064], ["O", 0.5225, 0.1024, 0.8212], ["O", 0.8157, 0.035, 0.9561], ["O", 0.0221, 0.0961, 0.9085], ["O", 0.7985, 0.4057, 0.6212], ["O", 0.7472, 0.7147, 0.9044], ["O", 0.1959, 0.3772, 0.8106], ["O", 0.4057, 0.0783, 0.6621], ["Al", 0.3454, 0.8609, 0.9223], ["O", 0.6046, 0.5504, 0.8855], ["O", 0.1836, 0.83, 0.7852], ["Al", 0.5246, 0.4425, 0.8608], ["Al", 0.689, 0.596, 0.929], ["O", 0.8082, 0.874, 0.6919], ["Al", 0.9642, 0.0791, 0.8569], ["O", 0.9767, 0.8651, 0.7608], ["O", 0.3876, 0.3995, 0.8801], ["O", 0.7686, 0.0592, 0.7317], ["O", 0.8736, 0.9649, 0.8806], ["O", 0.1958, 0.6026, 0.5523], ["Al", 0.2116, 0.675, 0.8511], ["O", 0.3733, 0.0725, 0.4925], ["O", 0.1952, 0.5391, 0.8791], ["O", 0.266, 0.9655, 0.9495], ["O", 0.3835, 0.2587, 0.7639], ["O", 0.9815, 0.0867, 0.691], ["Al", 0.9733, 0.7534, 0.5881], ["O", 0.6407, 0.235, 0.7733], ["O", 0.4179, 0.0354, 0.5765], ["Al", 0.3349, 0.8043, 0.7751], ["O", 0.1388, 0.6437, 0.9746], ["Al", 0.4962, 0.1635, 0.7706], ["O", 0.8268, 0.8253, 0.5824], ["Al", 0.2352, 0.3951, 0.8617], ["O", 0.3202, 0.8827, 0.6246], ["O", 0.3656, 0.8692, 0.4542], ["O", 0.2944, 0.4949, 0.9544], ["O", 0.5833, 0.4539, 0.5091], ["O", 0.8946, 0.0082, 0.6308], ["O", 0.5901, 0.2775, 0.6677], ["O", 0.9514, 0.4727, 0.889], ["Al", 0.2655, 0.3539, 0.7569], ["Al", 0.2242, 0.1126, 0.4973], ["O", 0.4298, 0.6959, 0.7479], ["O", 0.4294, 0.6105, 0.4871], ["O", 0.7281, 0.2096, 0.5956], ["O", 0.7417, 0.1589, 0.4816], ["O", 0.6816, 0.852, 0.8401], ["O", 0.8181, 0.5271, 0.541], ["Al", 0.7832, 0.1594, 0.7702], ["O", 0.5718, 0.0024, 0.4931], ["Al", 0.6933, 0.5693, 0.5126], ["Al", 0.8298, 0.0313, 0.6802], ["Al", 0.107, 0.6504, 0.5129], ["O", 0.9631, 0.4653, 0.8014], ["O", 0.1847, 0.9589, 0.5138], ["Al", 0.0993, 0.2116, 0.9315], ["O", 0.2079, 0.2998, 0.907], ["O", 0.3426, 0.3923, 0.5511], ["O", 0.6537, 0.0841, 0.8894], ["O", 0.9931, 0.0154, 0.5603], ["Al", 0.6955, 0.6868, 0.8546], ["O", 0.0255, 0.7727, 0.5364], ["O", 0.919, 0.2312, 0.7645], ["Al", 0.3164, 0.5348, 0.6767], ["O", 0.5685, 0.8387, 0.602], ["O", 0.2875, 0.6992, 0.6777], ["Al", 0.7234, 0.1463, 0.9335], ["O", 0.6695, 0.6115, 0.4611], ["O", 0.0517, 0.9685, 0.8326], ["O", 0.7922, 0.2646, 0.912], ["O", 0.9888, 0.8508, 0.9554], ["Al", 0.0429, 0.8285, 0.8082], ["O", 0.6217, 0.3296, 0.8449], ["O", 0.5567, 0.2242, 0.5385], ["O", 0.8707, 0.657, 0.7441], ["O", 0.9913, 0.3109, 0.9555], ["O", 0.6893, 0.8447, 0.7554], ["O", 0.7791, 0.1052, 0.8247], ["Al", 0.8181, 0.5435, 0.5972], ["O", 0.2456, 0.7448, 0.8992], ["Al", 0.2089, 0.3304, 0.5282], ["O", 0.5595, 0.4148, 0.5966], ["Al", 0.2219, 0.6142, 0.9285], ["Al", 0.8374, 0.5496, 0.7779], ["O", 0.0687, 0.3808, 0.5347], ["O", 0.1972, 0.7347, 0.4793], ["O", 0.2626, 0.2749, 0.482], ["Al", 0.6419, 0.1779, 0.8451], ["O", 0.4197, 0.7653, 0.9555], ["O", 0.7822, 0.4844, 0.9522], ["Al", 0.6839, 0.7594, 0.5834], ["Al", 0.2863, 0.849, 0.4999], ["Al", 0.6187, 0.382, 0.7903], ["O", 0.9962, 0.2308, 0.608], ["O", 0.0469, 0.1942, 0.8298], ["Al", 0.595, 0.8247, 0.7965], ["Al", 0.0377, 0.3265, 0.7935], ["O", 0.7192, 0.4645, 0.7673], ["O", 0.4417, 0.2883, 0.9582], ["O", 0.2984, 0.4712, 0.7245], ["Al", 0.456, 0.6109, 0.7928], ["O", 0.2743, 0.4831, 0.6304], ["Al", 0.414, 0.9954, 0.8385], ["Al", 0.8464, 0.8027, 0.738], ["O", 0.7503, 0.0372, 0.5447], ["O", 0.638, 0.1463, 0.98], ["Al", 0.3153, 0.0422, 0.6191]]}, "structure_after_r2scan": {"lattice_angstrom": [[11.347, 0.0, 0.0], [0.0, 11.347, 0.0], [0.0, 0.0, 32.523]], "sites_fractional": [["Al", 0.0158, 0.015, 0.4328], ["Ga", 0.2231, 0.2363, 0.4257], ["Al", 0.9645, 0.4857, 0.4364], ["Ga", 0.2628, 0.7454, 0.4231], ["Al", 0.4559, 0.9813, 0.4497], ["Ga", 0.7738, 0.252, 0.4376], ["Al", 0.5234, 0.5216, 0.4533], ["Ga", 0.7245, 0.7435, 0.4351], ["As", 0.1118, 0.3848, 0.3914], ["As", 0.3783, 0.1215, 0.3936], ["As", 0.1215, 0.8716, 0.389], ["As", 0.3892, 0.6057, 0.3917], ["As", 0.6192, 0.3706, 0.4013], ["As", 0.8773, 0.1231, 0.3898], ["As", 0.6037, 0.8798, 0.3948], ["As", 0.8683, 0.6308, 0.393], ["Al", 0.9983, 0.2503, 0.3474], ["Ga", 0.2517, 0.9999, 0.3487], ["Al", 0.9963, 0.7466, 0.348], ["Ga", 0.2507, 0.4997, 0.3483], ["Al", 0.5024, 0.2504, 0.3514], ["Ga", 0.7418, 0.9934, 0.3505], ["Al", 0.4972, 0.748, 0.3488], ["Ga", 0.7429, 0.4955, 0.3522], ["As", 0.1246, 0.125, 0.3053], ["As", 0.3754, 0.375, 0.3053], ["As", 0.1246, 0.625, 0.3053], ["As", 0.3754, 0.875, 0.3053], ["As", 0.6246, 0.125, 0.3053], ["As", 0.8754, 0.375, 0.3053], ["As", 0.6246, 0.625, 0.3053], ["As", 0.8754, 0.875, 0.3053], ["Al", 0.0, 0.0, 0.2617], ["Ga", 0.25, 0.25, 0.2617], ["Al", 0.0, 0.5, 0.2617], ["Ga", 0.25, 0.75, 0.2617], ["Al", 0.5, 0.0, 0.2617], ["Ga", 0.75, 0.25, 0.2617], ["Al", 0.5, 0.5, 0.2617], ["Ga", 0.75, 0.75, 0.2617], ["As", 0.1246, 0.375, 0.2181], ["As", 0.3754, 0.125, 0.2181], ["As", 0.1246, 0.875, 0.2181], ["As", 0.3754, 0.625, 0.2181], ["As", 0.6246, 0.375, 0.2181], ["As", 0.8754, 0.125, 0.2181], ["As", 0.6246, 0.875, 0.2181], ["As", 0.8754, 0.625, 0.2181], ["Al", 0.0, 0.25, 0.1744], ["Ga", 0.25, 0.0, 0.1744], ["Al", 0.0, 0.75, 0.1744], ["Ga", 0.25, 0.5, 0.1744], ["Al", 0.5, 0.25, 0.1744], ["Ga", 0.75, 0.0, 0.1744], ["Al", 0.5, 0.75, 0.1744], ["Ga", 0.75, 0.5, 0.1744], ["As", 0.1246, 0.125, 0.1308], ["As", 0.3754, 0.375, 0.1308], ["As", 0.1246, 0.625, 0.1308], ["As", 0.3754, 0.875, 0.1308], ["As", 0.6246, 0.125, 0.1308], ["As", 0.8754, 0.375, 0.1308], ["As", 0.6246, 0.625, 0.1308], ["As", 0.8754, 0.875, 0.1308], ["Al", 0.0028, 0.9959, 0.0875], ["Ga", 0.2568, 0.2463, 0.0875], ["Al", 0.9949, 0.506, 0.0875], ["Ga", 0.2505, 0.754, 0.0877], ["Al", 0.5002, 0.9958, 0.0859], ["Ga", 0.7483, 0.2539, 0.0889], ["Al", 0.5, 0.4974, 0.0878], ["Ga", 0.7526, 0.7513, 0.0855], ["As", 0.1264, 0.3798, 0.047], ["As", 0.3784, 0.1213, 0.0416], ["As", 0.1266, 0.8743, 0.0424], ["As", 0.3829, 0.6308, 0.0453], ["As", 0.6202, 0.3692, 0.0431], ["As", 0.8805, 0.1323, 0.0467], ["As", 0.62, 0.8669, 0.039], ["As", 0.8856, 0.6345, 0.0391], ["Al", 0.0228, 0.2412, 0.0049], ["Ga", 0.2357, 0.0134, 0.9978], ["Al", 0.0344, 0.7422, 0.9916], ["Ga", 0.2365, 0.5227, 0.0081], ["Al", 0.5199, 0.2247, 0.997], ["Ga", 0.7381, 0.0206, 0.0079], ["Al", 0.5137, 0.7176, 0.9922], ["Ga", 0.7365, 0.5131, 0.0064], ["Al", 0.5504, 0.1129, 0.6744], ["Al", 0.0278, 0.9055, 0.516], ["O", 0.1157, 0.2697, 0.7454], ["Al", 0.9337, 0.9543, 0.931], ["O", 0.1196, 0.8772, 0.6845], ["O", 0.4517, 0.8679, 0.7956], ["Al", 0.7176, 0.1804, 0.535], ["Al", 0.426, 0.8595, 0.5838], ["O", 0.4152, 0.9043, 0.8801], ["Al", 0.0744, 0.1161, 0.5792], ["O", 0.6226, 0.6135, 0.9775], ["O", 0.6778, 0.6049, 0.6092], ["O", 0.4277, 0.5894, 0.5777], ["O", 0.6619, 0.0106, 0.6644], ["O", 0.5808, 0.6618, 0.8133], ["O", 0.3829, 0.7961, 0.5369], ["O", 0.5114, 0.8346, 0.6924], ["O", 0.7529, 0.8356, 0.4787], ["Al", 0.4098, 0.9515, 0.7027], ["Al", 0.4607, 0.6601, 0.5295], ["Al", 0.1332, 0.8899, 0.7376], ["Al", 0.3406, 0.3492, 0.9306], ["Al", 0.6585, 0.9027, 0.7068], ["Al", 0.9542, 0.5423, 0.8455], ["Al", 0.1947, 0.7835, 0.6481], ["Al", 0.5322, 0.5437, 0.6153], ["Al", 0.4939, 0.3568, 0.5438], ["O", 0.0552, 0.6731, 0.8368], ["Al", 0.8617, 0.271, 0.5909], ["Al", 0.436, 0.6973, 0.6935], ["O", 0.1558, 0.0462, 0.6206], ["O", 0.4716, 0.5676, 0.6653], ["O", 0.1147, 0.0377, 0.7544], ["O", 0.1336, 0.1474, 0.9829], ["Al", 0.0375, 0.9639, 0.6477], ["O", 0.1834, 0.1627, 0.5449], ["O", 0.8199, 0.6047, 0.8266], ["O", 0.0043, 0.542, 0.4847], ["Al", 0.9242, 0.4066, 0.5135], ["Al", 0.4764, 0.0725, 0.5275], ["O", 0.1317, 0.1066, 0.4488], ["O", 0.8385, 0.2847, 0.5372], ["Al", 0.7382, 0.9628, 0.8588], ["O", 0.2895, 0.0491, 0.8187], ["O", 0.8758, 0.3735, 0.4603], ["O", 0.5104, 0.0497, 0.7266], ["Al", 0.1481, 0.0573, 0.8065], ["Al", 0.8426, 0.9633, 0.5788], ["O", 0.9371, 0.5995, 0.6041], ["Al", 0.8746, 0.3703, 0.9243], ["Al", 0.025, 0.1478, 0.7309], ["O", 0.3012, 0.8838, 0.7301], ["Al", 0.7248, 0.981, 0.4893], ["O", 0.3253, 0.6578, 0.8156], ["Al", 0.6532, 0.3042, 0.6219], ["O", 0.6176, 0.6741, 0.5356], ["Al", 0.288, 0.5075, 0.5782], ["O", 0.9478, 0.9611, 0.4758], ["O", 0.0674, 0.8127, 0.6175], ["O", 0.4876, 0.4492, 0.8058], ["O", 0.517, 0.0855, 0.8197], ["O", 0.8123, 0.019, 0.9552], ["O", 0.029, 0.0764, 0.9101], ["O", 0.7912, 0.3881, 0.6188], ["O", 0.7452, 0.6992, 0.9027], ["O", 0.1913, 0.3584, 0.81], ["O", 0.4007, 0.055, 0.6608], ["Al", 0.3415, 0.8473, 0.9215], ["O", 0.6059, 0.5313, 0.8842], ["O", 0.1788, 0.8031, 0.7821], ["Al", 0.5232, 0.4238, 0.8603], ["Al", 0.6867, 0.5818, 0.9283], ["O", 0.8057, 0.8517, 0.6902], ["Al", 0.9823, 0.0548, 0.8589], ["O", 0.9708, 0.8393, 0.76], ["O", 0.384, 0.3858, 0.8788], ["O", 0.7622, 0.0382, 0.73], ["O", 0.8769, 0.9535, 0.8792], ["O", 0.1925, 0.5892, 0.5499], ["Al", 0.21, 0.6576, 0.8514], ["O", 0.3669, 0.0615, 0.4904], ["O", 0.1902, 0.5218, 0.8785], ["O", 0.2642, 0.955, 0.9482], ["O", 0.3808, 0.2455, 0.7617], ["O", 0.9749, 0.0674, 0.6889], ["Al", 0.9671, 0.7354, 0.5857], ["O", 0.6321, 0.2179, 0.7688], ["O", 0.4083, 0.0174, 0.5748], ["Al", 0.3318, 0.7832, 0.774], ["O", 0.1346, 0.6297, 0.9744], ["Al", 0.4889, 0.1457, 0.7694], ["O", 0.8201, 0.8069, 0.5794], ["Al", 0.2318, 0.3783, 0.8612], ["O", 0.3125, 0.8622, 0.6224], ["O", 0.3602, 0.8581, 0.4522], ["O", 0.2916, 0.4814, 0.9537], ["O", 0.5748, 0.4392, 0.5067], ["O", 0.8883, 0.9859, 0.6291], ["O", 0.5834, 0.2546, 0.6648], ["O", 0.9471, 0.4515, 0.8871], ["Al", 0.2587, 0.3354, 0.7562], ["Al", 0.2177, 0.0997, 0.495], ["O", 0.4246, 0.6723, 0.7472], ["O", 0.4233, 0.598, 0.484], ["O", 0.723, 0.1922, 0.5933], ["O", 0.7347, 0.144, 0.4797], ["O", 0.687, 0.8361, 0.8376], ["O", 0.8104, 0.5108, 0.5386], ["Al", 0.7734, 0.1398, 0.7685], ["O", 0.5635, 0.9872, 0.4921], ["Al", 0.6856, 0.553, 0.5101], ["Al", 0.8242, 0.0098, 0.6789], ["Al", 0.1027, 0.6366, 0.5108], ["O", 0.9603, 0.4447, 0.8001], ["O", 0.1784, 0.9452, 0.5107], ["Al", 0.1004, 0.1971, 0.9325], ["O", 0.2074, 0.2834, 0.9065], ["O", 0.3357, 0.3765, 0.5494], ["O", 0.6524, 0.0641, 0.8889], ["O", 0.9863, 0.9971, 0.5583], ["Al", 0.6963, 0.6691, 0.8533], ["O", 0.0196, 0.7573, 0.534], ["O", 0.9119, 0.2099, 0.7635], ["Al", 0.3071, 0.5143, 0.6748], ["O", 0.5622, 0.8224, 0.599], ["O", 0.2811, 0.6784, 0.6759], ["Al", 0.72, 0.1305, 0.933], ["O", 0.6642, 0.5975, 0.4585], ["O", 0.0595, 0.9449, 0.8314], ["O", 0.7868, 0.2499, 0.9114], ["O", 0.9864, 0.8319, 0.9534], ["Al", 0.0406, 0.8054, 0.8069], ["O", 0.6154, 0.3083, 0.8429], ["O", 0.5496, 0.2085, 0.5368], ["O", 0.8638, 0.6306, 0.7402], ["O", 0.9898, 0.2962, 0.9544], ["O", 0.6853, 0.8189, 0.7528], ["O", 0.7619, 0.0854, 0.8212], ["Al", 0.8106, 0.5264, 0.5953], ["O", 0.2429, 0.7272, 0.8993], ["Al", 0.2005, 0.3152, 0.5272], ["O", 0.553, 0.3969, 0.5945], ["Al", 0.2141, 0.5973, 0.9284], ["Al", 0.8349, 0.5285, 0.7767], ["O", 0.0616, 0.3687, 0.5334], ["O", 0.1925, 0.7211, 0.4769], ["O", 0.2548, 0.2634, 0.4807], ["Al", 0.6346, 0.1572, 0.8452], ["O", 0.4246, 0.757, 0.9533], ["O", 0.7817, 0.4721, 0.9515], ["Al", 0.677, 0.7423, 0.5806], ["Al", 0.281, 0.8353, 0.498], ["Al", 0.6119, 0.3614, 0.7887], ["O", 0.9893, 0.2118, 0.6056], ["O", 0.0479, 0.1696, 0.828], ["Al", 0.5954, 0.8072, 0.7955], ["Al", 0.0323, 0.3046, 0.7927], ["O", 0.7166, 0.4427, 0.7677], ["O", 0.4488, 0.2792, 0.9552], ["O", 0.2864, 0.4495, 0.722], ["Al", 0.4543, 0.5943, 0.7935], ["O", 0.2669, 0.4652, 0.628], ["Al", 0.4114, 0.976, 0.8353], ["Al", 0.8419, 0.7774, 0.7361], ["O", 0.7448, 0.0215, 0.5429], ["O", 0.6366, 0.1346, 0.9794], ["Al", 0.3084, 0.0219, 0.6183]]}, "definitions": "The barrier for holes is the channel's valence edge less the insulator's, and that for electrons is the insulator's conduction edge less the channel's. By our own rule, the glass's valence edge passes over one filled level for every 20 anions, which in oxides usually puts it 0.2 to 0.7 eV under the highest, and with nitrogen can put it further. Its conduction edge passes over up to as many empty levels that are spread over fewer than ten atoms.", "run_times": ["r²SCAN and HSE06 on the channel's crystal in our DFT code (8 atoms): 41 s on 16 vCPUs (AMD EPYC).", "melt, quench and vibrations of the glass with PET-MAD, 6 runs (125 atoms): 1,840 to 2,189 s each on 4 vCPUs (Intel Xeon).", "r²SCAN relaxation of the glass in our DFT code, 6 runs (125 atoms): 111 to 282 s each on 16 vCPUs (AMD EPYC, Intel Xeon).", "levels of the glass in our DFT code, once with HSE06 and twice with dielectric-dependent PBE0, 6 runs (125 atoms): 141 to 354 s each on 16 vCPUs (AMD EPYC, Intel Xeon).", "melt and quench of the insulator on the channel with PET-MAD, 10 runs (255 atoms): 1,080 to 1,514 s each on 16 vCPUs (AMD EPYC).", "r²SCAN relaxation of the stack in our DFT code, 10 runs (255 atoms): 149 to 390 s each on 16 vCPUs (AMD EPYC, Intel Xeon)."]}